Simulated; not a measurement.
{"formula": "Ca2MgGe2", "space_group": "P4/mbm", "property": "magnetic moments under pressure", "method": {"name": "r²SCAN, from cells of slightly less and more volume with the shape and atoms relaxed, at 0 K", "program": "dft", "known_error": "In our tests of r²SCAN on three strongly magnetic metals, the net moment's fall with pressure was within 12% of the measured one in two of them, but three times too small in YFe₂, and in 29 crystals whose d ln m/d ln V was 1 or more, another meta-GGA found no magnetic order in half, and typically differed by a factor of two in the rest."}, "caution": "The crystal's structure or ground state is in some doubt; see the notes after the results.", "structure": {"cell": {"a": 7.281, "c": 4.535}, "sites": [["Ca", "4g", 0.1718, 0.6718, 0], ["Mg", "2b", 0, 0, 0.5], ["Ge", "4h", 0.3762, 0.8762, 0.5]], "relaxed_in": "r²SCAN", "starting_structure": "a calculated one from the Alexandria database"}, "values": {"log_moment_slope_with_log_volume": 0.03, "hydrostatic_bulk_modulus_GPa": 50.2}, "ground_state": {"method": "r²SCAN", "program": "dft", "energy_above_hull_meV_per_atom": 88, "magnetic_order": "ferromagnetic"}, "notes_on_the_results": {"notes": ["With 2% less and more volume (steps of 0.02 in ln V), and the shape and atoms relaxed, in the same magnetic order, the pressure changes by +1.05 and −0.96 GPa, which is a bulk modulus of 50.2 GPa. Each 1% of volume changes a by 0.35% and c by 0.31%.", "The integral of the spin density's size, which is 0.11 μB per atom, changes by −0.05% when squeezed and by +0.07% when stretched, so d ln m/d ln V is 0.03. The net moment changes by +0.001 and −0.001 μB per formula unit.", "The remaining notes are on the crystal's structure and ground state.", "DFT often gives a metal weak moments that the real one lacks, so this one's may not be real."]}, "run_times": {"this_property": ["r²SCAN relaxation in a fixed cell, 7 runs (10 atoms, 350 k-points, spin-polarised): from 6 s (1 step) to 36 s (3 steps) on 16 vCPUs, summing to 2.2 min."]}}